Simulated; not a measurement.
{"formula": "Ni3RhPt2", "space_group": "P4/mmm", "property": "relaxed structure and formation energy", "method": {"name": "r²SCAN", "program": "dft", "known_error": "On magnetic metals in our tests, it missed measured formation enthalpies by 0.08 eV per atom and volumes by 2% on average. Its competing phases and elements may have used any of our builds. Put on one zero, their energies agreed within 0.13 meV per atom in nine of ten, but about one magnetic run in fifty ended in another state."}, "notes": ["A learned potential took the relaxation's first steps, and DFT finished it. No distortion of lower symmetry was looked for, except any that an order of spins or orbitals brings, so the crystal may be unstable against one.", "The values with spin–orbit coupling rest on a further run, with no atom moved and the spins started along c. All the others leave it out.", "The hull is built from a list of measured and predicted phases of these elements, in the same method. Most of those were relaxed by a learned potential and then loosely by DFT, which in a few left the potential's cell as it was.", "In our tests the cohesive energies of 22 transition metals missed by 0.4 eV per atom on average, and a compound carries its elements' errors in proportion.", "The states at the Fermi level are averaged over about 0.1 eV.", "A label such as Ni1 counts that element's sites, in the structure's order.", "The formation energy is relative to ferromagnetic fcc Ni, fcc Rh and fcc Pt.", "Our list of phases has no other structure of this formula, so none was compared.", "The magnetic orders were compared without spin–orbit coupling, which is strong on Rh, and can change which is lowest.", "r²SCAN can give a metal moments that are too large, or that the real one lacks, and can choose the wrong order."], "values": {"formation_energy_eV_per_atom": -0.075, "energy_above_hull_meV_per_atom": 21, "cohesive_energy_eV_per_atom": 5.2, "band_gap_eV": 0.0, "states_at_fermi_level_per_eV_per_atom": 0.94, "unenhanced_sommerfeld_coefficient_mJ_per_K2_per_mol_of_atoms": 2.21, "density_g_per_cm3": 14.34, "volume_Å3_per_atom": 12.91, "magnetic_order": "ferromagnetic", "kind_of_order_is_decided_in_this_method": true, "net_moment_μB_per_formula_unit": 4.43, "formation_energy_with_spin_orbit_eV_per_atom": -0.069, "band_gap_with_spin_orbit_eV": 0.0, "states_at_fermi_level_with_spin_orbit_per_eV_per_atom": 0.97, "dimensions_of_bonding": 3, "is_polar": false, "nearest_neighbours_Å": {"Ni–Rh": 2.58, "Ni–Pt": 2.61}, "neighbours": {"Ni1": "8 Pt at 2.61 Å and 4 Ni at 2.68 Å [cuboctahedron]", "Ni2": "4 Rh at 2.58 Å, 4 Pt at 2.64 Å and 4 Ni at 2.68 Å [cuboctahedron]", "Rh": "8 Ni at 2.58 Å and 4 Rh at 2.68 Å [cuboctahedron]", "Pt": "8 Ni (4 at 2.61 and 4 at 2.64 Å) and 4 Pt at 2.68 Å [cuboctahedron]"}, "shortest_distances_of_other_pairs_Å": {"Rh–Pt": 3.59}, "lowest_mixture_of_other_formulas": [{"formula": "NiPt", "space_group": "P4/mmm", "share_of_atoms": 0.5, "formation_energy_eV_per_atom": -0.132, "structure_is_from": "the Materials Project"}, {"formula": "Ni3Pt", "space_group": "Pm-3m", "share_of_atoms": 0.333, "formation_energy_eV_per_atom": -0.09, "structure_is_from": "the Materials Project"}, {"formula": "Rh", "share_of_atoms": 0.167}], "energy_above_that_mixture_meV_per_atom": 21}, "structure": {"cell": {"a": 2.682, "c": 10.769}, "sites": [["Ni", "1a", 0, 0, 0], ["Ni", "2g", 0, 0, 0.3375], ["Rh", "1d", 0.5, 0.5, 0.5], ["Pt", "2h", 0.5, 0.5, 0.1669]], "relaxed_in": "r²SCAN", "before_relaxation": {"source": "a calculated one from the Alexandria database", "space_group": "P4/mmm", "cell": {"a": 2.693, "c": 10.965}, "sites": [["Ni", "1a", 0, 0, 0], ["Ni", "2g", 0, 0, 0.3373], ["Rh", "1d", 0.5, 0.5, 0.5], ["Pt", "2h", 0.5, 0.5, 0.1679]]}}, "run_times": {"relaxation_and_ground_state": ["The learned potential PET-OMat, first guess at the structure, which DFT may not use (6 atoms): 19 s on 4 vCPUs (Intel Xeon).", "r²SCAN single point, 27 runs: from 6 s (6 atoms, 392 k-points, light settings) to 38 s (12 atoms, 200 k-points, spin-polarised, light settings) on 4 vCPUs (AMD EPYC), summing to 8.8 min.", "r²SCAN single point, 5 runs (12 atoms, spin-polarised): from 9 s (200 k-points, light settings) to 23 s (576 k-points) on 16 vCPUs (AMD EPYC), summing to 68 s.", "r²SCAN relaxation, 4 runs (spin-polarised): from 9 s (6 atoms, 484 k-points, 5 steps) to 36 s (12 atoms, 576 k-points, 5 steps) on 16 vCPUs (AMD EPYC), summing to 83 s.", "r²SCAN single point with band energies (6 atoms, 1,176 k-points, bands at 255 k-points, spin-polarised): 13 s on 16 vCPUs (AMD EPYC).", "r²SCAN single point with density of states (6 atoms, 363 k-points, 2,904-point k-mesh for the density of states, spin-polarised): 8 s on 16 vCPUs (AMD EPYC).", "r²SCAN+SOC single point with density of states (6 atoms, 363 k-points, 2,904-point k-mesh for the density of states): 33 s on 16 vCPUs (AMD EPYC).", "Together these used 91 vCPU-minutes."]}}